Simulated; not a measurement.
{"formula": "TaSe2", "space_group": "P6_3/mmc", "property": "effective masses", "method": {"name": "r²SCAN+rVV10 without spin–orbit coupling or phonons, as the bare bands' conductivity masses, averaged over each edge's carriers at 300 K", "program": "The DFT code and BoltzTraP2 26.3.1", "known_error": "We have no test on magnets, whose masses depend strongly on the functional."}, "notes": ["A carrier's mass is the harmonic mean over directions.", "The distance to the next band is the least at one k-point, among the states within 0.1 eV of the edge.", "The masses are averaged over magnetic domains.", "The moments are held in their order, which a real crystal may have lost at 300 K. Another order, even of nearly the same energy, can halve or double a heavy mass.", "The magnetic cell is 4 times as large as the crystal's primitive cell. That folds the bands, so the next band can be the same one, brought from another wavevector.", "The remaining notes are on the crystal's structure and ground state.", "The ground state's band edges weren't searched for again with spin–orbit coupling, so its gap with that may be too wide. The ground state's two gaps alone don't show whether spin–orbit coupling has inverted the bands.", "The magnetic orders were compared without spin–orbit coupling, which is strong on Ta, and can change which is lowest.", "r²SCAN+rVV10 can choose the wrong magnetic order, or give one to a crystal that really has none."], "caution": "Some of these results are doubtful; see the notes after them.", "values": {"electron_mass_mₑ": 1.3, "electron_masses_by_direction_mₑ": {"in the ab plane": 0.9, "along c": 6.1}, "electron_density_of_states_mass_mₑ": 1.8, "effective_density_of_conduction_states_at_300_K_per_cm3": 5.9e+19, "distance_to_the_next_conduction_band_of_its_spin_eV": 0.0, "hole_mass_mₑ": 1.5, "hole_masses_by_direction_mₑ": {"in the ab plane": 1.2, "along c": 2.9}, "hole_density_of_states_mass_mₑ": 4.3, "effective_density_of_valence_states_at_300_K_per_cm3": 2.2e+20, "distance_to_the_next_valence_band_of_its_spin_eV": 0.0}, "structure": {"cell": {"a": 3.45, "c": 13.07}, "sites": [["Ta", "2c", "1/3", "2/3", 0.25], ["Se", "4f", "1/3", "2/3", 0.6224]], "relaxed_in": "r²SCAN+rVV10", "starting_structure": "a calculated one from the Materials Project"}, "ground_state": {"method": "r²SCAN+rVV10", "program": "dft", "energy_above_hull_meV_per_atom": 0, "magnetic_order": "antiferromagnetic"}, "notes_on_the_results": {"notes": ["Spin–orbit coupling, which is left out, takes much of r²SCAN+rVV10's gap, so the real masses may be far from these, and even several times lighter.", "The gap of these bands, 0.16 eV, is well under HSE06's, 0.47, but HSE06 can overstate the gaps of such compounds, so either may be the nearer.", "The real crystal may be a metal, without these band edges.", "The remaining notes are on the crystal's structure and ground state.", "In its magnetic order, a distortion shifts atoms by up to 0.02 Å, which is averaged out in the structure that is given.", "Calculated moments can open a gap as narrow as this crystal's in one that is really a metal, as r²SCAN's do in TaSe₂, though a real gap may also be wider."]}, "run_times": {"this_property": ["r²SCAN+rVV10 single point with band energies, 7 runs (24 atoms, 256 k-points, spin-polarised): from 2.1 min (bands at 28 k-points) to 5.2 min (bands at 178 k-points) on 16 vCPUs (AMD EPYC), summing to 28 min.", "BoltzTraP2, band interpolation and Boltzmann transport (24 atoms, 18 bands, 550 irreducible k-points): 16 s on 4 vCPUs (Intel Xeon).", "Together these used 7.5 vCPU-hours."]}}